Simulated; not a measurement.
{"formula": "C17H12ClNO2", "space_group": "P-1", "property": "Bader charges", "method": {"name": "r²SCAN+rVV10, with Bader's analysis of the density", "program": "our DFT code", "known_error": "In our tests on over 100 crystals, our DFT code's and VASP's mean charges of an element differed by 0.01 e in the median, and by about 0.3 e at most, in perchlorates, where our DFT code's match a calculation with all the electrons."}, "notes": ["Sites are numbered by element in the order of the structure's list, and are given only where an element's atoms differ by 0.05 e or more.", "A Bader charge is not an oxidation state: in a salt it's usually smaller, and in an alloy it also counts how the atoms share the space.", "Our own script averages the atoms' charges, and gives any maximum of the density on a bond between two like atoms of a non-metal or metalloid to those atoms."], "caution": "The crystal's structure or ground state is in some doubt; see the notes after the results.", "structure": {"cell": {"a": 7.068, "b": 7.851, "c": 13.571, "alpha": 88.35, "beta": 74.29, "gamma": 62.05}, "sites": [["C", "2i", 0.0074, 0.3325, 0.2521], ["C", "2i", 0.0464, 0.6674, 0.2274], ["C", "2i", 0.0494, 0.3646, 0.6754], ["C", "2i", 0.0693, 0.5324, 0.6643], ["C", "2i", 0.1041, 0.3643, 0.1539], ["C", "2i", 0.1241, 0.535, 0.1407], ["C", "2i", 0.2758, 0.2114, 0.9747], ["C", "2i", 0.2987, 0.8988, 0.9303], ["C", "2i", 0.3381, 0.7623, 0.8494], ["C", "2i", 0.3345, 0.9427, 0.4141], ["C", "2i", 0.3425, 0.0569, 0.9016], ["C", "2i", 0.3641, 0.8081, 0.3382], ["C", "2i", 0.4067, 0.077, 0.3855], ["C", "2i", 0.425, 0.7759, 0.7487], ["C", "2i", 0.4524, 0.0611, 0.7955], ["C", "2i", 0.4681, 0.8059, 0.2358], ["C", "2i", 0.4891, 0.9209, 0.7185], ["H", "2i", -0.0046, 0.2001, 0.2621], ["H", "2i", 0.0604, 0.7989, 0.2168], ["H", "2i", 0.1104, 0.2595, 0.6093], ["H", "2i", 0.1648, 0.0965, 0.092], ["H", "2i", 0.2151, 0.6961, 0.0444], ["H", "2i", 0.2526, 0.9419, 0.4941], ["H", "2i", 0.297, 0.3352, 0.9517], ["H", "2i", 0.2967, 0.6472, 0.8709], ["H", "2i", 0.3027, 0.7048, 0.3592], ["H", "2i", 0.3812, 0.1861, 0.4422], ["H", "2i", 0.452, 0.6711, 0.6888], ["H", "2i", 0.4824, 0.7021, 0.1795], ["O", "2i", 0.2175, 0.564, 0.0468], ["O", "2i", 0.2253, 0.8805, 0.0256], ["N", "2i", 0.1798, 0.219, 0.074], ["Cl", "2i", 0.1965, 0.573, 0.544]], "relaxed_in": "r²SCAN+rVV10", "starting_structure": "a measured one from the Crystallography Open Database"}, "values": {"mean_charges_e": {"C": 0.13, "H": 0.15, "O": -1.24, "N": -1.36, "Cl": -0.27}, "charges_of_unlike_sites_e": {"C1": 0.03, "C2": -0.01, "C3": 0.02, "C4": 0.06, "C5": 0.41, "C6": 0.64, "C7": 0.54, "C8": 0.8, "C9": -0.05, "C10": -0.03, "C11": 0.01, "C12": -0.04, "C13": -0.04, "C14": -0.05, "C15": -0.01, "C16": -0.04, "C17": 0.0, "H1": 0.08, "H2": 0.07, "H3": 0.07, "H4": 0.52, "H5": 0.66, "H6": 0.05, "H7": 0.15, "H8": 0.06, "H9": 0.05, "H10": 0.06, "H11": 0.06, "H12": 0.04}, "mean_basin_volumes_Å3": {"C": 10.0, "H": 5.8, "O": 15.7, "N": 12.3, "Cl": 31.0}}, "ground_state": {"method": "r²SCAN+rVV10", "program": "our DFT code", "energy_above_hull_meV_per_atom": 235, "magnetic_order": "none"}, "notes_on_the_results": {"notes": ["The remaining notes are on the crystal's structure and ground state.", "Its volume ends 5% smaller than in the measured structure from which it began. The calculation leaves out thermal and zero-point expansion.", "In our tests on crystals of molecules, so narrow a gap in r²SCAN+rVV10 was typically 25 to 40% narrower than HSE06's, which may itself be too narrow."]}, "run_times": {"this_property": ["Our DFT code, r²SCAN+rVV10 single point with Bader charges (66 atoms, 80 k-points): 74 s on 16 vCPUs (Intel Xeon)."]}}